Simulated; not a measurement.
{"formula": "Na2MnCl5", "space_group": "Cmcm", "property": "Bader charges", "method": {"name": "r²SCAN+U+rVV10 (U = 1.7 eV on Mn), with Bader's analysis of the density", "program": "our DFT code", "known_error": "In our tests on over 100 crystals, our DFT code's and VASP's mean charges of an element differed by 0.01 e in the median, and by about 0.3 e at most, in perchlorates, where our DFT code's match a calculation with all the electrons."}, "notes": ["Sites are numbered by element in the order of the structure's list, and are given only where an element's atoms differ by 0.05 e or more.", "A Bader charge is not an oxidation state: in a salt it's usually smaller, and in an alloy it also counts how the atoms share the space.", "Our own script averages the atoms' charges, and gives any maximum of the density on a bond between two like atoms of a non-metal or metalloid to those atoms.", "The remaining notes are on the crystal's structure and ground state.", "In our tests on five chlorides and bromides, the gap in r²SCAN with a U was up to 1.5 eV too narrow.", "r²SCAN+U+rVV10 can choose the wrong magnetic order, or give one to a crystal that really has none."], "structure": {"cell": {"a": 5.394, "b": 12.545, "c": 12.092}, "sites": [["Na", "8f", 0, 0.1633, 0.0771], ["Mn", "4c", 0, 0.8145, 0.25], ["Cl", "4c", 0, 0.3, 0.25], ["Cl", "8f", 0, 0.0561, 0.6188], ["Cl", "8f", 0, 0.3146, 0.61]], "relaxed_in": "r²SCAN+U+rVV10 (U = 1.7 eV on Mn)", "starting_structure": "a calculated one from the Alexandria database"}, "values": {"mean_charges_e": {"Na": 0.88, "Mn": 1.61, "Cl": -0.68}, "charges_of_unlike_sites_e": {"Cl1": -0.78, "Cl2": -0.62, "Cl3": -0.68}, "mean_basin_volumes_Å3": {"Na": 9.3, "Mn": 9.8, "Cl": 32.8}}, "ground_state": {"method": "r²SCAN+U+rVV10", "program": "our DFT code", "energy_above_hull_meV_per_atom": 36, "magnetic_order": "antiferromagnetic"}, "notes_on_the_results": {"notes": ["The basins leave out 6% of the cell, where the density is under 0.001 electrons per bohr³."]}, "run_times": {"this_property": ["Our DFT code, r²SCAN+U+rVV10 single point with Bader charges (32 atoms, 48 k-points, spin-polarised): 62 s on 16 vCPUs (Intel Xeon)."]}}